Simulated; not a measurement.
{"formula": "ZrP2Se6", "space_group": "P4_2/m", "property": "band gap under pressure", "method": {"name": "r²SCAN+rVV10, from cells of slightly less and more volume with the shape and atoms relaxed, at 0 K", "program": "dft", "known_error": "In our tests of r²SCAN on nine mostly stiff crystals without moments, the gap's dE/d ln V was on average 1.0 eV from the measured one and its dE/dP 7 meV per GPa, though a soft crystal's error per GPa can be many times that."}, "notes": ["The remaining notes are on the crystal's structure and ground state.", "The gap in r²SCAN+rVV10 is typically 20 to 30% too narrow, by our tests."], "caution": "Some of these results are doubtful; see the notes after them.", "values": {"gap_slope_with_pressure_meV_per_GPa": -8.3, "gap_slope_with_log_volume_eV": 0.18, "least_direct_gap_slope_with_log_volume_eV": 0.21, "hydrostatic_bulk_modulus_GPa": 22.1}, "structure": {"cell": {"a": 6.954, "c": 10.042}, "sites": [["Zr", "2e", 0, 0, 0.25], ["P", "4j", 0.0562, 0.3486, 0], ["Se", "4j", 0.193, 0.8441, 0], ["Se", "8k", 0.2181, 0.3113, 0.1832]], "relaxed_in": "r²SCAN+rVV10", "starting_structure": "a guess, made by putting other elements into another crystal's structure, and relaxing or resizing it with learned potentials"}, "ground_state": {"method": "r²SCAN+rVV10", "program": "dft", "energy_above_hull_meV_per_atom": 13, "band_gap_eV": 1.27, "magnetic_order": "none"}, "notes_on_the_results": {"notes": ["With 2% less and more volume (steps of 0.02 in ln V), and the shape and atoms relaxed, the pressure changes by +0.47 and −0.42 GPa, which is a bulk modulus of 22.1 GPa. Each 1% of volume changes a by 0.46% and c by 0.07%.", "The r²SCAN+rVV10 gap changes by −5 meV when squeezed and by +3 meV when stretched, so dE/d ln V is 0.18 eV and dE/dP is −8.3 meV per GPa.", "The least direct gap changes by −4 meV when squeezed and by +4 meV when stretched, so its dE/d ln V is 0.21 eV and its dE/dP is −9.3 meV per GPa.", "A slope of under 1 eV in the volume is within the method's error, so even its sign is unsure.", "The remaining notes are on the crystal's structure and ground state.", "The crystal lies 13 meV per atom above another structure of this formula, one from Alexandria in space group R3."]}, "run_times": {"this_property": ["r²SCAN+rVV10 relaxation in a fixed cell, 5 runs (18 atoms, 96 k-points): from 9 s (1 step) to 23 s (6 steps) on 16 vCPUs, summing to 83 s.", "r²SCAN+rVV10 single point with band energies, 3 runs (18 atoms, 36 k-points, bands at 23 k-points): 5 to 26 s each on 16 vCPUs, summing to 53 s.", "Together these used 36 vCPU-minutes."]}}